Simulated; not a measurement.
{"material": "amorphous Si₉₀Zr₁₀ oxynitride with 67% N", "family": "silicate glasses and oxynitrides", "design": {"base": "Si", "second": "Zr", "second_percent": 10, "third": null, "third_percent": 0, "fourth": null, "fourth_percent": 0, "nitrogen": 67}, "nominal_atomic_percent": {"N": 40.18, "O": 19.79, "Si": 36.03, "Zr": 4.0}, "method": "One cell of this glass, which learned potentials quenched from the melt and DFT then relaxed. One cell's values scatter about the glass's. Springs kept the hot anions from pairing. So fast a quench leaves more disorder than a real glass has, and the composition may really crystallise or unmix. VASP then calculated the cells in r²SCAN+rVV10 at one k-point, without spin. A cell counts as relaxed if no force is over 0.15 eV/Å. A learned potential proposes how the ions follow a strain or a field, and directions in which it slides are pinned. That can leave one cell's modulus a fifth too high. The moduli are Voigt's averages, an upper bound. Neighbours are counted within 1.32 times the cation's usual distance to its three nearest anions, and their means are over the cations. The mean bond length averages each kind of bond's median. The formation energy is from the elements' crystals and molecules, whose runs had their own cutoff and k-meshes, with no correction. The electrons' responses are plain r²SCAN's. The spectrum is of independent electrons on a finer mesh, with the empty bands raised by HSE06's shift. Tauc's line is fitted where α is 30,000 to 200,000 per cm, and no gap is given where it ends well below the cells' lowest transitions. The index is at 633 nm, from ε∞ in a finite field, with that spectrum's dispersion.", "check_against_measurements": {"summary": "Against measurements on dense films and bulk glasses of oxides and oxynitrides, this method's mean error, and its root-mean-square error in a change, were: density 1% low and 5% (45 cases); Young's modulus 18% low and 21% (29 cases); index 1% high and 3% (34 cases); dielectric constant κ 3% low and 37% (76 cases); Tauc gap 13% low and 23% (31 cases, and 1 with no value). Over amorphous materials of all sorts, they were 1% high and 2% for 50 bond lengths, and 1% high and 13% for 53 coordination numbers. No formation energy or thermal conductivity was compared.", "properties": {"density": {"bar": "met", "least_change_taken_as_resolved": "12%"}, "Young's modulus": {"bar": "missed, with an error in a change of 21% (23% among films), against a bar of 11% and 64% for predicting no change", "least_change_taken_as_resolved": "26%"}, "refractive index": {"bar": "missed, with an error in a change of 4.1% among films, against a bar of 3.5% and 19% for predicting no change", "least_change_taken_as_resolved": "7%"}, "dielectric constant κ": {"bar": "missed, with an error in a change of 37% (45% among films), against a bar of 15% and 90% for predicting no change", "least_change_taken_as_resolved": "45%"}, "Tauc gap": {"bar": "missed, with an error in a change of 23%, against a bar of 9% and 39% for predicting no change", "least_change_taken_as_resolved": "26%"}, "mean bond length": {"bar": "missed, with an error in a change of 2.7% among films, against a bar of 2% and 22% for predicting no change", "least_change_taken_as_resolved": "4%"}, "mean coordination number": {"bar": "missed, with an error in a change of 13% (15% among films), against a bar of 10% and 69% for predicting no change", "least_change_taken_as_resolved": "17%"}}}, "atoms_in_the_cell": {"N": 42, "O": 19, "Si": 37, "Zr": 4}, "density_g_per_cm3": 3.159, "youngs_modulus_gpa": 180.205, "mean_coordination": 4.146, "mean_bond_length_angstrom": 1.76, "formation_energy_ev_per_atom": -1.615, "bulk_modulus_gpa": 129.341, "shear_modulus_gpa": 71.07, "failures": [], "structure_from_the_learned_potential": {"cubic_cell_side_angstrom": 10.656, "positions_angstrom": {"N": [[8.959, 6.428, 5.687], [0.14, 3.693, 9.741], [5.934, 0.27, 5.781], [4.269, 9.275, 7.069], [2.87, 0.361, 5.202], [2.112, 8.573, 0.716], [2.214, 4.537, 5.229], [5.122, 8.222, 1.329], [4.004, 7.654, 9.425], [0.045, 9.181, 9.945], [5.872, 5.501, 2.807], [8.216, 10.473, 4.006], [9.881, 7.611, 1.113], [6.838, 6.115, 0.578], [8.802, 5.758, 2.997], [6.107, 8.426, 4.894], [1.239, 5.991, 0.136], [1.523, 5.238, 2.952], [8.676, 10.275, 8.315], [10.113, 8.348, 6.989], [3.702, 6.038, 1.045], [7.688, 8.774, 10.388], [2.86, 10.246, 9.392], [5.409, 3.787, 0.547], [1.887, 5.524, 7.944], [6.732, 2.199, 3.294], [10.132, 3.962, 4.776], [6.906, 8.156, 7.705], [8.093, 2.15, 5.309], [7.884, 3.052, 9.763], [5.017, 3.021, 5.249], [6.339, 2.76, 7.654], [9.816, 8.255, 3.833], [10.363, 6.46, 8.606], [0.131, 1.297, 5.569], [0.564, 10.584, 3.32], [0.985, 1.071, 0.668], [1.05, 6.965, 5.568], [1.409, 2.309, 3.376], [3.837, 3.969, 7.611], [9.623, 2.317, 7.534], [2.487, 3.541, 0.682]], "O": [[6.631, 1.375, 0.941], [1.47, 2.835, 7.035], [5.701, 10.404, 3.05], [4.854, 6.747, 6.594], [6.245, 5.344, 8.636], [0.671, 0.121, 7.92], [3.333, 7.024, 4.038], [9.482, 1.85, 2.643], [7.87, 3.808, 1.588], [2.044, 1.999, 9.137], [8.536, 4.567, 8.029], [6.225, 10.639, 8.667], [4.055, 1.319, 7.44], [7.565, 8.003, 2.291], [4.251, 1.781, 2.012], [4.336, 1.785, 10.085], [7.361, 4.522, 4.853], [9.328, 10.063, 1.655], [1.884, 8.218, 7.954]], "Si": [[9.35, 3.328, 8.892], [6.721, 7.829, 0.843], [9.259, 9.057, 0.393], [9.674, 9.867, 3.297], [4.061, 2.748, 0.708], [4.857, 2.89, 6.855], [5.6, 8.234, 6.559], [1.327, 2.585, 10.456], [0.507, 1.548, 7.203], [1.134, 3.865, 4.02], [1.475, 0.877, 4.521], [5.301, 5.39, 1.165], [0.412, 1.334, 2.353], [10.145, 7.649, 5.401], [7.271, 9.419, 8.823], [6.548, 10.032, 4.446], [2.1, 6.088, 4.47], [4.19, 0.085, 6.135], [0.743, 5.31, 9.304], [7.021, 3.952, 8.554], [6.989, 2.923, 0.553], [0.713, 7.612, 0.298], [5.741, 1.214, 2.348], [2.325, 4.191, 6.894], [3.411, 1.139, 8.969], [0.931, 7.026, 7.374], [3.72, 7.732, 0.453], [3.31, 8.855, 8.423], [9.088, 7.35, 2.602], [7.449, 5.293, 2.07], [10.196, 9.614, 8.151], [1.566, 10.09, 10.571], [8.847, 5.129, 4.604], [2.209, 5.173, 1.335], [6.572, 3.076, 4.757], [9.662, 2.601, 5.725], [8.239, 1.503, 3.674]], "Zr": [[5.141, 7.373, 3.378], [7.362, 0.979, 7.247], [8.486, 6.716, 7.631], [4.34, 5.896, 8.245]]}}, "structure_relaxed_by_dft": {"cubic_cell_side_angstrom": 10.647, "positions_angstrom": {"N": [[8.958, 6.422, 5.685], [0.138, 3.691, 9.738], [5.934, 0.264, 5.769], [4.266, 9.258, 7.056], [2.861, 0.35, 5.209], [2.103, 8.567, 0.701], [2.22, 4.556, 5.231], [5.117, 8.213, 1.324], [4.008, 7.648, 9.418], [0.032, 9.184, 9.929], [5.874, 5.505, 2.811], [8.219, 10.462, 4.003], [9.861, 7.608, 1.1], [6.847, 6.115, 0.592], [8.808, 5.755, 2.992], [6.117, 8.406, 4.903], [1.232, 5.983, 0.139], [1.525, 5.242, 2.951], [8.665, 10.27, 8.286], [10.114, 8.334, 6.991], [3.695, 6.035, 1.049], [7.674, 8.781, 10.378], [2.859, 10.237, 9.38], [5.404, 3.778, 0.563], [1.863, 5.519, 7.936], [6.709, 2.176, 3.288], [10.132, 3.959, 4.781], [6.894, 8.129, 7.707], [8.076, 2.149, 5.302], [7.878, 3.046, 9.764], [5.009, 3.04, 5.242], [6.328, 2.759, 7.657], [9.812, 8.253, 3.827], [10.341, 6.465, 8.611], [0.119, 1.278, 5.562], [0.578, 10.579, 3.306], [0.977, 1.074, 0.66], [1.052, 6.965, 5.563], [1.412, 2.314, 3.381], [3.83, 3.968, 7.622], [9.62, 2.314, 7.528], [2.489, 3.541, 0.682]], "O": [[6.632, 1.351, 0.937], [1.486, 2.822, 7.009], [5.706, 10.363, 3.043], [4.836, 6.728, 6.583], [6.232, 5.343, 8.646], [0.677, 0.127, 7.923], [3.333, 7.035, 4.025], [9.476, 1.854, 2.645], [7.867, 3.793, 1.598], [2.051, 2.005, 9.122], [8.523, 4.562, 8.026], [6.21, 10.631, 8.653], [4.057, 1.321, 7.421], [7.559, 8.009, 2.298], [4.237, 1.738, 1.994], [4.339, 1.794, 10.061], [7.364, 4.514, 4.834], [9.328, 10.067, 1.645], [1.874, 8.216, 7.965]], "Si": [[9.341, 3.32, 8.888], [6.716, 7.83, 0.846], [9.244, 9.059, 0.386], [9.68, 9.863, 3.287], [4.056, 2.736, 0.708], [4.849, 2.904, 6.846], [5.595, 8.213, 6.56], [1.331, 2.586, 10.441], [0.513, 1.545, 7.187], [1.144, 3.872, 4.025], [1.474, 0.874, 4.515], [5.296, 5.389, 1.175], [0.413, 1.342, 2.346], [10.139, 7.647, 5.394], [7.262, 9.408, 8.805], [6.558, 10.008, 4.445], [2.097, 6.1, 4.464], [4.195, 0.082, 6.13], [0.734, 5.312, 9.3], [7.005, 3.948, 8.562], [6.981, 2.908, 0.564], [0.704, 7.602, 0.292], [5.73, 1.183, 2.337], [2.322, 4.193, 6.893], [3.414, 1.133, 8.954], [0.92, 7.029, 7.367], [3.716, 7.73, 0.453], [3.309, 8.846, 8.415], [9.084, 7.348, 2.597], [7.452, 5.282, 2.078], [10.189, 9.61, 8.147], [1.563, 10.084, 10.558], [8.849, 5.128, 4.599], [2.205, 5.17, 1.334], [6.556, 3.08, 4.738], [9.648, 2.593, 5.713], [8.225, 1.5, 3.668]], "Zr": [[5.145, 7.373, 3.378], [7.342, 0.991, 7.239], [8.476, 6.691, 7.632], [4.332, 5.893, 8.246]]}}, "run_times": ["melt and quench on the learned potential PET-MAD-S 1.6 (with VASP's single points, to correct its pressure), 6 runs (100 to 102 atoms): 6,198 to 8,900 s each on 4 vCPUs (AMD EPYC).", "r²SCAN+rVV10 relaxation in VASP, 6 runs (100 to 102 atoms): 254 to 564 s each on 16 vCPUs (AMD EPYC).", "r²SCAN response to a field in VASP, 4 runs (100 atoms): 1,291 to 2,004 s each on 16 vCPUs (AMD EPYC).", "r²SCAN+rVV10 force constants in VASP, 4 runs (100 atoms): 477 to 931 s each on 16 vCPUs (AMD EPYC).", "r²SCAN+rVV10 elastic constants in VASP, 6 runs (100 to 102 atoms): 573 to 1,103 s each on 16 vCPUs (AMD EPYC, Intel Xeon).", "HSE06 levels in VASP, 4 runs (100 atoms): 105 to 241 s each on 16 vCPUs (AMD EPYC, Intel Xeon).", "r²SCAN optical spectrum in VASP, 4 runs (100 atoms): 412 to 751 s each on 16 vCPUs (AMD EPYC, Intel Xeon)."]}